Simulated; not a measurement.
{"formula": "C17H14ClN3O4", "space_group": "C2/c", "property": "spin–orbit splittings at the band edges", "method": {"name": "r²SCAN with spin–orbit coupling", "program": "dft", "known_error": "In our tests on 11 semiconductors with no atom heavier than tellurium, r²SCAN's split-off energies were typically 5% under the measured ones (in Carrier and Wei, arXiv:cond-mat/0403409), while its gaps are usually too narrow, and its spin splittings have had only one test against measurement (Sakano et al., arXiv:1205.3005)."}, "notes": ["The bands, and so the gap, were made self-consistent with spin–orbit coupling, with no atom moved.", "The crystal has an inversion, which with time reversal keeps every level twofold, so no band's spins are split.", "Coordinates of k are in the reciprocal axes of the conventional cell.", "The remaining notes are on the crystal's structure and ground state.", "In a crystal of molecules, the gap in r²SCAN+rVV10 was typically 35 to 45% narrower than by G₀W₀ in our tests."], "values": {"r²SCAN_gap_without_the_coupling_eV": 3.07, "r²SCAN_gap_with_the_coupling_eV": 3.07, "valence_top_at": "Γ", "conduction_bottom_at": "near k = (0.5, 0.17, 0)", "valence_spin_splitting_meV": 0, "valence_spin_splitting_coefficient_α_eV_Å": 0, "conduction_spin_splitting_meV": 0, "conduction_spin_splitting_coefficient_α_eV_Å": 0}, "structure": {"cell": {"a": 10.269, "b": 22.914, "c": 6.469, "beta": 99.25}, "sites": [["C", "4e", 0, 0.2439, 0.25], ["C", "8f", 0.0669, 0.1486, 0.7702], ["C", "8f", 0.0712, 0.0407, 0.7722], ["C", "8f", 0.1157, 0.1532, 0.2774], ["C", "8f", 0.1184, 0.2133, 0.2781], ["C", "8f", 0.1385, 0.095, 0.7923], ["C", "8f", 0.1589, 0.4585, 0.1393], ["C", "8f", 0.223, 0.4058, 0.1631], ["C", "8f", 0.2341, 0.49, 0.6638], ["H", "4e", 0, 0.0795, 0.25], ["H", "4e", 0, 0.2911, 0.25], ["H", "8f", 0.0524, 0.4605, 0.1009], ["H", "8f", 0.121, 0.1894, 0.7888], ["H", "8f", 0.2038, 0.1267, 0.2971], ["H", "8f", 0.2128, 0.2352, 0.2957], ["H", "8f", 0.1688, 0.3651, 0.1445], ["H", "8f", 0.1837, 0.4482, 0.6469], ["O", "8f", 0.0574, 0.3643, 0.6042], ["O", "8f", 0.1021, 0.2915, 0.8658], ["N", "4e", 0, 0.1249, 0.25], ["N", "8f", 0.1355, 0.011, 0.2932], ["Cl", "4e", 0, 0.6721, 0.25]], "relaxed_in": "r²SCAN+rVV10", "starting_structure": "a measured one from the Crystallography Open Database"}, "ground_state": {"method": "r²SCAN+rVV10", "program": "dft", "energy_above_hull_meV_per_atom": 438, "magnetic_order": "none"}, "notes_on_the_results": {"notes": ["Without the coupling, the valence edge at Γ has three levels within 163 meV. With it, the second pair of levels there lies 99 meV lower than the first, and the third 163 meV lower. The closest fit to one threefold level has a split-off energy of under 1 meV. That doesn't count as a value, since unrelated levels can fit so small an energy by chance.", "Without the coupling, the conduction edge isn't a threefold level that lies clear of the other bands, so it gets no split-off energy.", "The remaining notes are on the crystal's structure and ground state.", "Its volume ends 8% smaller than in the measured structure from which it began. The calculation leaves out thermal and zero-point expansion."]}, "run_times": {"this_property": ["r²SCAN single point, 2 runs (78 atoms): 9 s (15 k-points) and 29 s (60 k-points) on 16 vCPUs.", "r²SCAN single point with band energies, 3 runs (78 atoms, 15 k-points): from 19 s (bands at 31 k-points) to 33 s (bands at 63 k-points) on 16 vCPUs, summing to 77 s.", "r²SCAN+SOC single point with band energies (78 atoms, 15 k-points, with a search for the band edges over many further k-points): 51 s on 16 vCPUs (Intel Xeon).", "Together these used 44 vCPU-minutes."]}}